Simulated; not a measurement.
{"formula": "NdFeSi", "space_group": "P4/nmm", "property": "orbital make-up of the electronic states", "method": {"name": "r²SCAN, with Löwdin's projections of the states", "program": "our DFT code", "known_error": "In our tests on 61 crystals, our DFT code and VASP agreed within 0.05 eV on a centre and 1 point on a share nine times in ten, but another choice of orbitals often changes a share by 10 to 60% of itself, and typically moves a centre by 0.1 eV, or by 0.3 for an early metal's d and 0.7 for a metal's p."}, "notes": ["Our DFT code projects the states on free atoms' orbitals, made orthogonal by Löwdin's method, and our own script averages over energy, so counts and shares are approximate.", "A shell's centre is the mean energy of the middle 80% of its filled states, over all its element's atoms, and its marks are the means around their 10% and 90% points. Its count includes its share of the bonds, so a formally empty shell has one too.", "Energies are from the Fermi level, and states are counted down to −12 eV, or −17 for Nd 5d and Si 3p. A shell may have gaps between its marks, so its centre is a mean and needn't be a level. Weight in a distant band can pull a mark far out, and the centre too.", "Densities of states are of both spins, and are converged to about 5%, except beside narrow peaks and in dips. Those at the Fermi level are averaged over about 0.1 eV, so beside a steep edge they take in its tail.", "The rest of the states lies in shells that aren't named, such as most elements' outer s, or in no orbital, as between the atoms. Most metals' empty p shells aren't projected on, so their neighbours' counts and shares take in part of that weight.", "The d shell of Nd is wide enough to take in part of the neighbours' states, so its weight in the filled states and at the Fermi level can be too high.", "The remaining notes are on the crystal's structure and ground state.", "Nd is calculated as trivalent, with its 4f electrons held in the core, so their moment and levels are left out. Its PAW file is pslibrary's, regenerated with an added f projector that was set by agreement with VASP.", "r²SCAN puts the magnetic metals Cr, Fe and Co too low in energy beside many of their compounds, so one that has been made can seem unstable, most of all where that element is among its competing phases.", "r²SCAN can give a metal moments that are too large, or that the real one lacks, and can choose the wrong order."], "caution": "The crystal's structure or ground state is in some doubt; see the notes after the results.", "values": {"filled_shells": {"Nd 5d": {"electrons_per_atom": 2.4, "centre_eV": -2.13, "lower_mark_eV": -6.3, "upper_mark_eV": -0.3}, "Fe 3d": {"electrons_per_atom": 6.8, "centre_eV": -2.56, "lower_mark_eV": -4.2, "upper_mark_eV": -0.7}, "Si 3p": {"electrons_per_atom": 3.1, "centre_eV": -2.91, "lower_mark_eV": -4.7, "upper_mark_eV": -1.2}}, "states_at_the_fermi_level_per_eV_per_atom": 0.68, "mean_states_per_eV_per_atom_in_ranges_from_the_fermi_level": {"−1.5 to 0 eV": 0.8, "−0.3 to 0 eV": 0.62, "0 to 0.3 eV": 0.98, "0 to 1.5 eV": 0.8}, "shares_at_the_fermi_level_percent": {"Nd 5d": 45, "Fe 3d": 40, "Si 3p": 6, "the rest": 9}, "states_at_the_fermi_level_per_eV_per_atom_of_its_element": {"Nd 5d": 0.91, "Fe 3d": 0.81, "Si 3p": 0.12}}, "structure": {"origin_choice": 2, "cell": {"a": 4.155, "c": 6.837}, "sites": [["Nd", "2c", 0.25, 0.25, 0.3228], ["Fe", "2a", 0.75, 0.25, 0], ["Si", "2c", 0.25, 0.25, 0.8178]], "relaxed_in": "r²SCAN", "starting_structure": "a calculated one from the Materials Project"}, "ground_state": {"method": "r²SCAN", "program": "our DFT code", "energy_above_hull_meV_per_atom": 67, "magnetic_order_without_4f_moments": "antiferromagnetic"}, "notes_on_the_results": {"notes": ["Within 1.5 eV of the Fermi level the density of states, per eV and atom and averaged over about 0.1 eV, is highest (1.51) at −1.05 eV. It stays above half of that from −1.33 to −0.78 eV. Within 1.5 eV of the Fermi level it is lowest (0.53) at −0.55 eV.", "The remaining notes are on the crystal's structure and ground state.", "Learned potentials relaxed some other structures of this formula and put them higher, and DFT didn't calculate them, so one may still be lower.", "In its magnetic order, a distortion strains the crystal by up to 0.7%, which is averaged out in the structure that is given."]}, "run_times": {"this_property": ["Our DFT code, r²SCAN single point with density of states (12 atoms, 180 k-points, 1,210-point k-mesh for the density of states, spin-polarised): 68 s on 16 vCPUs (AMD EPYC)."]}}